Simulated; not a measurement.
{"formula": "FeNiRhIr", "space_group": "Pmm2", "property": "altermagnetism and spin splitting", "method": {"name": "r²SCAN", "program": "dft", "known_error": "Its classing of a given order agreed with a second analysis for all 137 antiferromagnets in our tests, so it is as sure as the calculated order and structure."}, "notes": ["The values leave out spin–orbit coupling.", "The remaining notes are on the crystal's structure and ground state.", "r²SCAN puts the magnetic metals Cr, Fe and Co too low in energy beside many of their compounds, so one that has been made can seem unstable, most of all where that element is among its competing phases.", "r²SCAN can give a metal moments that are too large, or that the real one lacks, and can choose the wrong order."], "values": {"is_altermagnet": false, "largest_spin_moment_within_a_sphere_μB": 3.13}, "structure": {"cell": {"a": 2.728, "b": 3.462, "c": 5.408}, "sites": [["Fe", "1a", 0, 0, 0], ["Ni", "1a", 0, 0, 0.4968], ["Rh", "1d", 0.5, 0.5, 0.7455], ["Ir", "1d", 0.5, 0.5, 0.2504]], "relaxed_in": "r²SCAN", "starting_structure": "a calculated one from the Alexandria database"}, "ground_state": {"method": "r²SCAN", "program": "dft", "energy_above_hull_meV_per_atom": 54, "magnetic_order": "antiferromagnetic"}, "notes_on_the_results": {"notes": ["In the calculated order, spins are parallel out to 2.69 Å, and opposed in all of the Fe–Fe pairs at 2.73 Å and in all of the Ni–Ni pairs at 2.73 Å. The real crystal's pattern can be another.", "It isn't an altermagnet, since a translation takes one spin's atoms to the other's, which makes the two spins' bands the same at every k-point. None of the orders that were searched is one."]}}